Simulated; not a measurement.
{"formula": "C14H12BClN2O2", "space_group": "C2/m", "property": "Bader charges", "method": {"name": "r²SCAN+rVV10, with Bader's analysis of the density", "program": "our DFT code", "known_error": "In our tests on over 100 crystals, our DFT code's and VASP's mean charges of an element differed by 0.01 e in the median, and by about 0.3 e at most, in perchlorates, where our DFT code's match a calculation with all the electrons."}, "notes": ["Sites are numbered by element in the order of the structure's list, and are given only where an element's atoms differ by 0.05 e or more.", "A Bader charge is not an oxidation state: in a salt it's usually smaller, and in an alloy it also counts how the atoms share the space.", "Our own script averages the atoms' charges, and gives any maximum of the density on a bond between two like atoms of a non-metal or metalloid to those atoms.", "The remaining notes are on the crystal's structure and ground state.", "In a crystal of molecules, the gap in r²SCAN+rVV10 was typically 35 to 45% narrower than by G₀W₀ in our tests."], "caution": "The crystal's structure or ground state is in some doubt; see the notes after the results.", "structure": {"cell": {"a": 11.872, "b": 11.516, "c": 9.467, "beta": 97.77}, "sites": [["C", "4i", 0.0767, 0, 0.2232], ["C", "4i", 0.1254, 0, 0.0941], ["C", "4i", 0.2948, 0, 0.5604], ["C", "4i", 0.3789, 0, 0.2989], ["C", "8j", 0.0534, 0.1082, 0.2826], ["C", "8j", 0.0787, 0.2081, 0.2149], ["C", "8j", 0.1265, 0.1991, 0.0873], ["C", "8j", 0.1418, 0.3946, 0.638], ["C", "8j", 0.1833, 0.3962, 0.5077], ["H", "8j", 0.0151, 0.1108, 0.3803], ["H", "8j", 0.0634, 0.2933, 0.2562], ["H", "8j", 0.1287, 0.3131, 0.6909], ["H", "8j", 0.1458, 0.2775, 0.0315], ["H", "8j", 0.1999, 0.3147, 0.4572], ["H", "8j", 0.196, 0.099, 0.8588], ["B", "4i", 0.2453, 0, 0.7061], ["O", "8j", 0.224, 0.1046, 0.7646], ["N", "8j", 0.1491, 0.0997, 0.0281], ["Cl", "4i", 0.4314, 0, 0.1357]], "relaxed_in": "r²SCAN+rVV10", "starting_structure": "a measured one from the Crystallography Open Database"}, "values": {"mean_charges_e": {"C": 0.11, "H": 0.17, "B": 2.3, "O": -1.47, "N": -1.32, "Cl": -0.27}, "charges_of_unlike_sites_e": {"C1": 0.01, "C2": 1.05, "C3": -0.62, "C4": 0.01, "C5": -0.02, "C6": 0.0, "C7": 0.61, "C8": 0.0, "C9": -0.05, "H1": 0.06, "H2": 0.09, "H3": 0.08, "H4": 0.09, "H5": 0.06, "H6": 0.63}, "mean_basin_volumes_Å3": {"C": 10.5, "H": 5.8, "B": 2.2, "O": 19.0, "N": 14.3, "Cl": 31.0}}, "ground_state": {"method": "r²SCAN+rVV10", "program": "our DFT code", "energy_above_hull_meV_per_atom": 247, "magnetic_order": "none"}, "notes_on_the_results": {"notes": ["The remaining notes are on the crystal's structure and ground state.", "Its volume ends 8% smaller and its cell's a ends 6% shorter than in the measured structure from which it began. The calculation leaves out thermal and zero-point expansion."]}, "run_times": {"this_property": ["Our DFT code, r²SCAN+rVV10 single point with Bader charges (64 atoms, 75 k-points): 36 s on 16 vCPUs (Intel Xeon)."]}}